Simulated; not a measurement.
{"formula": "La4O3N2", "space_group": "C2/m", "property": "electric field gradients and quadrupole couplings", "method": {"name": "r²SCAN", "program": "dft", "known_error": "In our tests on 74 crystals, 83 quadrupole couplings of various elements lay typically 10% from the measured ones, and within 25% four times in five, though small ones can be far off."}, "notes": ["The gradients are for atoms at rest. Vzz is the tensor's principal value of largest size. A coupling is the size of eQVzz/h, for the isotope's tabulated quadrupole moment Q (Stone, IAEA, INDC(NDS)-0833, 2021). A site's number counts its element's sites in the structure's order.", "The remaining notes are on the crystal's structure and ground state.", "The gap in r²SCAN is typically 20 to 30% too narrow, by our tests."], "caution": "Some of these results are doubtful; see the notes after them.", "structure": {"cell": {"a": 12.205, "b": 3.696, "c": 9.392, "beta": 124.7}, "sites": [["La", "4i", 0.2506, 0, 0.336], ["La", "4i", 0.4189, 0, 0.1158], ["O", "2a", 0, 0, 0], ["O", "4i", 0.1888, 0, 0.83], ["N", "4i", 0.3603, 0, 0.6423]], "relaxed_in": "r²SCAN", "starting_structure": "a calculated one from the Alexandria database"}, "values": {"sites": {"La1": {"Vzz_1e21_V_per_m2": 19.3, "asymmetry": 0.01, "isotope": "139La", "quadrupole_coupling_size_MHz": 96.0, "highest_NQR_line_MHz": 20.6}, "La2": {"Vzz_1e21_V_per_m2": -18.4, "asymmetry": 0.79, "isotope": "139La", "quadrupole_coupling_size_MHz": 91.8, "highest_NQR_line_MHz": 18.4}, "O1": {"Vzz_1e21_V_per_m2": 1.21, "asymmetry": 0.61, "isotope": "17O", "quadrupole_coupling_size_MHz": 0.751, "highest_NQR_line_MHz": 0.212}, "O2": {"Vzz_1e21_V_per_m2": -0.41, "asymmetry": 0.54, "isotope": "17O", "quadrupole_coupling_size_MHz": 0.255, "highest_NQR_line_MHz": 0.073}, "N": {"Vzz_1e21_V_per_m2": -1.26, "asymmetry": 0.96, "Vzz_axis": "towards a neighbouring La", "isotope": "14N", "quadrupole_coupling_size_MHz": 0.621, "highest_NQR_line_MHz": 0.615}}}, "ground_state": {"method": "r²SCAN", "program": "dft", "energy_above_hull_meV_per_atom": 97, "magnetic_order": "none"}, "notes_on_the_results": {"notes": ["By Löwdin's projections, N's p orbital along the axis of Vzz holds 1.37 electrons, and the two across it 1.36 each on average. These counts move charge from anions to cations, so they compare only between sites with like neighbours, and to about 0.03 electron. In our tests an imbalance of under 0.2 electron followed the gradient poorly.", "Where the asymmetry is near 1, Vzz's sign and axis say little."]}, "run_times": {"this_property": ["r²SCAN single point with electric field gradients (9 atoms, 200 k-points): 13 s on 4 vCPUs (AMD EPYC).", "r²SCAN single point (9 atoms, 200 k-points): 16 s on 4 vCPUs (AMD EPYC).", "Together these used 1.9 vCPU-minutes."]}}